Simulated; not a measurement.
{"formula": "Hf3CBi2", "space_group": "Immm", "property": "relaxed structure and formation energy", "method": {"name": "r²SCAN+rVV10", "program": "dft", "known_error": "On layered crystals in our tests, it missed measured formation enthalpies by 0.08 eV per atom and volumes by 1.9% on average. Its competing phases and elements may have used any of our builds. Put on one zero, their energies agreed within 0.13 meV per atom in nine of ten, but about one magnetic run in fifty ended in another state."}, "notes": ["A learned potential took the relaxation's first steps, and DFT finished it. No distortion of lower symmetry was looked for, except any that an order of spins or orbitals brings, so the crystal may be unstable against one.", "The values with spin–orbit coupling rest on a further run, with no atom moved. All the others leave it out.", "The hull is built from a list of measured and predicted phases of these elements, in the same method. Most of those were relaxed by a learned potential and then loosely by DFT, which in a few left the potential's cell as it was.", "In our tests the cohesive energies of 22 transition metals missed by 0.4 eV per atom on average, and a compound carries its elements' errors in proportion.", "Without spin–orbit coupling, which lowers free atoms of Tl, Pb, Bi and Po, the cohesive energy is too high.", "The states at the Fermi level are averaged over about 0.1 eV.", "A label such as Hf1 counts that element's sites, in the structure's order.", "Our list of phases has no other structure of this formula, so none was compared."], "values": {"formation_energy_eV_per_atom": -0.508, "energy_above_hull_meV_per_atom": 67, "cohesive_energy_eV_per_atom": 5.99, "band_gap_eV": 0.0, "states_at_fermi_level_per_eV_per_atom": 0.49, "unenhanced_sommerfeld_coefficient_mJ_per_K2_per_mol_of_atoms": 1.16, "density_g_per_cm3": 11.9, "volume_Å3_per_atom": 22.45, "magnetic_order": "none", "formation_energy_with_spin_orbit_eV_per_atom": -0.501, "band_gap_with_spin_orbit_eV": 0.0, "states_at_fermi_level_with_spin_orbit_per_eV_per_atom": 0.5, "dimensions_of_bonding": 2, "is_polar": false, "nearest_neighbours_Å": {"Hf–C": 2.19, "Hf–Bi": 3.17}, "neighbours": {"Hf1": "2 C at 2.19 Å (180° apart), 10 Hf (8 at 3.16 and 2 at 3.31 Å) and 2 Bi at 3.17 Å", "Hf2": "2 C at 2.28 Å (93° apart), 7 Hf (1 at 3.14, 4 at 3.16 and 2 at 3.31 Å) and 4 Bi at 3.18 Å", "C": "6 Hf (2 at 2.19 and 4 at 2.28 Å) [CHf₆ octahedron]", "Bi": "5 Hf (1 at 3.17 and 4 at 3.18 Å) and 2 Bi at 3.31 Å"}, "lowest_mixture_of_other_formulas": [{"formula": "HfBi", "space_group": "Cmcm", "share_of_atoms": 0.556, "formation_energy_eV_per_atom": -0.286, "structure_is_from": "the Materials Project"}, {"formula": "Hf6C5", "space_group": "C2/m", "share_of_atoms": 0.306, "formation_energy_eV_per_atom": -1.07, "structure_is_from": "Alexandria"}, {"formula": "Hf2CBi2", "space_group": "R-3m", "share_of_atoms": 0.139, "formation_energy_eV_per_atom": -0.644, "structure_is_from": "Alexandria"}], "energy_above_that_mixture_meV_per_atom": 67}, "structure": {"cell": {"a": 3.311, "b": 4.377, "c": 18.594}, "sites": [["Hf", "2a", 0, 0, 0], ["Hf", "4i", 0, 0, 0.4155], ["C", "2d", 0.5, 0, 0.5], ["Bi", "4i", 0, 0, 0.1706]], "relaxed_in": "r²SCAN+rVV10", "before_relaxation": {"source": "a calculated one from the Alexandria database", "space_group": "Immm", "cell": {"a": 3.323, "b": 4.425, "c": 19.047}, "sites": [["Hf", "2a", 0, 0, 0], ["Hf", "4i", 0, 0, 0.4176], ["C", "2d", 0.5, 0, 0.5], ["Bi", "4i", 0, 0, 0.169]]}}, "notes_on_the_results": {"notes": ["The strongest bonds, judged by their lengths, form layers, and the shortest contact between those is Bi–Bi at 4.03 Å.", "The formation energy is relative to hcp Hf, graphite and rhombohedral Bi.", "No lower state came from starting with parallel spins."]}, "run_times": {"relaxation_and_ground_state": ["The learned potential PET-MAD, first guess at the structure, which DFT may not use (6 atoms): 9 s on 4 vCPUs (AMD EPYC).", "r²SCAN+rVV10 single point, 4 runs (6 atoms): from 6 s (64 k-points, spin-polarised) to 20 s (336 k-points, spin-polarised, light settings) on 4 vCPUs (AMD EPYC), summing to 56 s.", "r²SCAN+rVV10 relaxation, 2 runs (6 atoms, 6 steps): 10 s (336 k-points) and 15 s (640 k-points) on 16 vCPUs (AMD EPYC).", "r²SCAN+rVV10 single point with band energies (6 atoms, 400 k-points, bands at 282 k-points): 13 s on 16 vCPUs (AMD EPYC).", "r²SCAN+rVV10 single point with density of states (6 atoms, 200 k-points, 1,600-point k-mesh for the density of states): 13 s on 16 vCPUs (AMD EPYC).", "r²SCAN+rVV10+SOC single point with density of states (6 atoms, 200 k-points, 1,600-point k-mesh for the density of states): 32 s on 16 vCPUs (AMD EPYC).", "Together these used 26 vCPU-minutes."]}}